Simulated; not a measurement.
{"subject": "Diffusion of one Zr adatom on Ru(0001), with a full layer of H in fcc hollows", "series": ["Adatoms on Ru(0001), with a full layer of H in fcc hollows, in which the adatom changes"], "substrate": "The cell has Ru₆₄H₁₆ and one adatom, in 10.79 × 10.79 Å at 120°, and is 22.9 Å high. The slab was cut from the bulk crystal, with 4 atomic layers. The lowest 2 are held at the bulk's places. Its lattice constants are r²SCAN+rVV10's. The clean slab was relaxed in each semilocal method, also from one random shake, which found nothing lower by over 0.02 eV.", "method": {"r²SCAN+rVV10": "Plane-wave PAW in the DFT code, with a cutoff of 510 eV (the middle of a smooth one), 3 × 3 k-points centred on Γ, Gaussian smearing of 0.15 eV extrapolated to zero, and a dipole correction. Sites and saddles were run without spin, unless a test of each found a lower magnetic state. Each site and saddle is converged to 0.03 eV/Å on DFT's own forces, and each saddle's DFT curvature along its path is negative or nearly zero, unless a doubt says otherwise. Forces had an SCF tolerance of 1e-6 eV an atom, which is looser than the default. Each energy had the default, and the program's search for lower electronic states.", "rev-vdW-DF2": "Converged in the same way in the same cell, with a cutoff of 510 eV. Its points began at r²SCAN+rVV10's, and it had no search of its own for other sites or paths.", "RPBE": "Converged in the same way in the same cell, with a cutoff of 510 eV. Its points began at r²SCAN+rVV10's, and it had no search of its own for other sites or paths.", "search": "The learned potential PET-MAD-S v1.6.0, corrected to this case's 32 r²SCAN+rVV10 points, proposed the structures. From 6 unlike places it found 4 sites and traced 7 paths between sites. Exchange with the surface's atoms isn't covered. Every energy here is DFT's, but which sites a saddle joins, and the stability of each point in other directions, rest on that corrected potential. Two uncorrected potentials also relaxed starts on and between the surface's caps. DFT tried 3 proposals of theirs, which gave no site under the lowest until then.", "left_out": "The energies have no zero-point or thermal part, and no spin–orbit coupling. The cell is neutral, and the surface has no defects but those named."}, "known_errors": ["Against 87 measured barriers on flat faces, mostly of metals, r²SCAN+rVV10's median error is 26% (0.08 eV), more often too high than too low, which misses our mark of 20%. Between cases that share an adatom or a substrate and differ by over 0.1 eV, it has the right order in 169 of 186 pairs, with a mean error of 47% of the mean difference. The measurements have errors too, and those of different laboratories sometimes differ severalfold. Only 9 of them aren't on metals (Ge(001), Si(001), TiO2(110), graphene), and there the median error is 31% (0.09 eV), or 26% in PBEsol.", "Against 26 measured adsorption energies of metal atoms, nearly all on metals, r²SCAN+rVV10's median error is 26% (0.53 eV; always guessing the measured median gives 15%), and it binds too strongly in 21. That misses our mark of 10%.", "A harder search from other starts, begun on another potential, was made for 19 random cases of this sort (4 slower ones, on the less symmetric faces above all, had not ended, and may do worse). It changed 1 of 18 barriers by over 0.03 eV (+0.12 eV), and 3 more had a value in only one of the searches. Rearranged structures are only met by chance, and it met one over 0.1 eV below the usual search's lowest in 4 of those cases. In one its lowest site was 0.1 eV (3%) lower.", "Thicker or wider slabs of this sort weren't tried with an adatom."], "meanings": "An adsorption energy is from the clean slab and the free atom, and is negative where the atom binds. A barrier for hopping is the highest saddle on the lowest route that was found from the adatom's lowest site to a copy of it, less that site's energy. A structure counts as rearranged, and not as a site, if an atom of the slab has left its place, or if the adatom lies over 2 Å below where it would touch the slab from above (by covalent radii). Hydrogen isn't counted in that height, and at a site the hydrogens may have turned, and one may have left its atom, by up to 4.2 Å.", "doubts": ["Some of these results are doubtful; see the notes after them."], "energies_eV": {"barrier for hopping, in the easiest direction": {"r²SCAN+rVV10": 0.609, "rev-vdW-DF2": 0.576, "RPBE": 0.523}, "adsorption energy": {"r²SCAN+rVV10": -6.024, "rev-vdW-DF2": -6.359, "RPBE": -5.515}, "adsorption energy in the rearranged structure": {"r²SCAN+rVV10": -6.03}}, "agreement_between_methods": ["The barrier for hopping spans 0.086 eV among these 3 methods, or 15% of their mean size.", "The adsorption energy spans 0.844 eV among these 3 methods, or 14% of their mean size.", "They agree on the sign of each energy that more than one of them gives."], "routes_in_r²SCAN+rVV10": {"barrier for hopping, in the easiest direction": "Routes of this height span the whole plane. On the corrected potential one of them has 2 moves, of 1.1 and 1.6 Å, and advances by (-2.7, 0.0) Å."}, "sites_and_saddles_in_r²SCAN+rVV10": {"lowest site": {"nearest_neighbours_A": "1 H at 2.10, 2 H at 2.23, 2 Ru at 2.43, 1 Ru at 2.89", "height_over_the_clean_slab's_outermost_atom_A": 0.92, "most_displaced_atom_of_the_slab": "H, by 1.44 Å, with its neighbours 1 Ru at 1.69, 2 H at 1.97, 1 Zr at 2.10 Å", "adatom's_Bader_charge_e": 1.45, "adatom's_Hirshfeld_moment_muB": 0.0, "change_in_the_work_function_eV": -1.33, "atoms_around_the_adatom_A": "Zr 0.00 0.00 0.00; H -1.82 1.05 -0.12; H 2.04 0.38 -0.82; H 0.69 -1.95 -0.82; Ru 0.57 1.30 -1.97; Ru -0.84 -1.15 -1.97; Ru 1.91 -1.10 -1.86; H 0.54 2.76 -0.88; H -2.12 -1.85 -0.88; Ru -2.11 1.22 -1.78; H -2.17 2.82 -0.93; H -3.53 0.47 -0.93; H 3.26 -1.88 -0.89; Ru 3.28 1.25 -1.96; Ru 0.56 -3.47 -1.96; Ru 0.57 -0.33 -4.08; Ru -0.79 3.60 -1.95; Ru -3.51 -1.12 -1.95"}, "saddle of the hop": {"energy_over_the_lowest_site_eV": 0.609, "nearest_neighbours_A": "2 H at 2.12, 1 H at 2.24, 1 Ru at 2.24", "height_over_the_clean_slab's_outermost_atom_A": 0.93, "most_displaced_atom_of_the_slab": "H, by 0.68 Å", "adatom's_Bader_charge_e": 1.5, "adatom's_Hirshfeld_moment_muB": 0.0, "change_in_the_work_function_eV": -1.19, "adatom's_rough_share_of_the_motion_along_the_path": 0.61, "atoms_around_the_adatom_A": "Zr 0.00 0.00 0.00; H 1.70 -1.13 -0.58; H -0.13 2.04 -0.58; H -1.87 -1.07 -0.62; Ru -0.18 -0.10 -2.23; H 2.47 1.43 -0.83; Ru 2.51 -0.10 -1.86; Ru 1.16 2.23 -1.86; Ru 1.17 -2.41 -1.88; Ru -1.51 2.23 -1.89; H -0.16 -3.17 -0.86; H -2.83 1.46 -0.86; Ru -1.50 -2.40 -1.88; Ru -2.84 -0.09 -1.89; H 3.88 -0.83 -0.92; H 1.22 3.78 -0.92; H 2.50 -3.22 -0.93; H -1.55 3.78 -0.93"}, "rearranged structure": {"energy_over_the_lowest_site_eV": -0.006, "nearest_neighbours_A": "1 H at 2.12, 1 H at 2.22, 1 H at 2.26, 1 Ru at 2.40, 1 Ru at 2.47, 1 Ru at 2.80", "height_over_the_clean_slab's_outermost_atom_A": 0.91, "most_displaced_atom_of_the_slab": "H, by 1.40 Å, with its neighbours 1 Ru at 1.68, 1 H at 1.98, 1 H at 1.99, 1 Zr at 2.12 Å", "adatom's_Bader_charge_e": 1.46, "adatom's_Hirshfeld_moment_muB": 0.0, "change_in_the_work_function_eV": -1.31, "atoms_around_the_adatom_A": "Zr 0.00 0.00 0.00; H -0.09 -2.12 -0.12; H -1.45 1.48 -0.81; H 1.17 1.82 -0.64; Ru 1.33 -0.23 -1.99; Ru -1.50 -0.22 -1.94; Ru -0.08 2.13 -1.81; H 2.55 -0.95 -0.86; H -2.76 -0.97 -0.86; Ru -0.10 -2.49 -1.76; H 1.25 -3.35 -0.91; H -1.44 -3.34 -0.90; H -0.12 3.71 -0.88; Ru 2.61 2.15 -1.93; Ru -2.82 2.16 -1.94; Ru -0.10 0.60 -4.07; Ru 2.63 -2.55 -1.94"}}, "clean_surface": {"work_function_eV": {"r²SCAN+rVV10": 5.06, "rev-vdW-DF2": 5.17, "RPBE": 4.83}, "top_layer's_d_band_centre_from_the_Fermi_level_eV": {"r²SCAN+rVV10": {"Ru": -1.83}}}, "free_atom": {"moment_muB": {"r²SCAN+rVV10": 4.0, "rev-vdW-DF2": 2.0, "RPBE": 2.0}, "note": "Each is that method's lowest state, while the real atom has 2 unpaired electrons (by ASE's table)."}, "notes_on_the_results": {"doubts": ["In r²SCAN+rVV10 a path between sites that is lower than the hop leads down into a rearranged structure, on the corrected potential. It wasn't counted as a hop, so the atom may well sink or react before it hops, and no rates are given."]}, "run_times": ["r²SCAN+rVV10 relaxation of a clean slab (80 atoms): 441 s on 16 vCPUs (AMD EPYC).", "search for sites and paths on the learned potential PET-MAD-S v1.6.0 (81 atoms): 214 s on 8 vCPUs (Intel Xeon).", "r²SCAN+rVV10 single points that steer the search in the DFT code, 10 runs (81 atoms): 11 to 25 s each on one H100.", "search for sites and paths on the learned potential PET-MAD-S v1.6.0, corrected to the DFT points so far, 3 runs (81 atoms): 194 to 1,114 s each on 8 vCPUs (AMD EPYC, Intel Xeon).", "r²SCAN+rVV10 points that settle a minimum, and its search for lower states, in the DFT code, 2 runs (81 atoms): 53 to 59 s each on one H100.", "r²SCAN+rVV10 points that settle a saddle, and its search for lower states, in the DFT code (81 atoms): 96 s on one H100.", "search for sites between the caps, on the learned potential PET-MAD-S v1.6.0 (81 atoms): 74 s on 16 vCPUs (AMD EPYC).", "search for sites between the caps, on the learned potential PET-OMat-S v1.0.0 (81 atoms): 48 s on 16 vCPUs (AMD EPYC).", "r²SCAN+rVV10 single point of a clean slab, with the search for lower states, in the DFT code (80 atoms): 426 s on 16 vCPUs (AMD EPYC).", "r²SCAN+rVV10 states of a free atom in the DFT code (1 atoms): 112 s on 8 vCPUs (AMD EPYC).", "r²SCAN+rVV10 single points for the adatom's vibrations in the DFT code, 2 runs (81 atoms): 24 to 30 s each on one H100.", "rev-vdW-DF2 relaxation of a clean slab, 2 runs (80 atoms): 35 to 281 s each on 16 vCPUs (AMD EPYC).", "rev-vdW-DF2 single point of a clean slab, with the search for lower states, in the DFT code (80 atoms): 289 s on 16 vCPUs (AMD EPYC).", "rev-vdW-DF2 states of a free atom in the DFT code (1 atoms): 83 s on 8 vCPUs (AMD EPYC).", "rev-vdW-DF2 points that settle a minimum, and its search for lower states, in the DFT code (81 atoms): 47 s on one H100.", "rev-vdW-DF2 points that settle a saddle, and its search for lower states, in the DFT code (81 atoms): 35 s on one H100.", "RPBE relaxation of a clean slab, 2 runs (80 atoms): 30 to 266 s each on 16 vCPUs (AMD EPYC).", "RPBE single point of a clean slab, with the search for lower states, in the DFT code (80 atoms): 233 s on 16 vCPUs (AMD EPYC).", "RPBE states of a free atom in the DFT code (1 atoms): 33 s on 8 vCPUs (AMD EPYC).", "RPBE points that settle a minimum, and its search for lower states, in the DFT code (81 atoms): 44 s on one H100.", "RPBE points that settle a saddle, and its search for lower states, in the DFT code (81 atoms): 40 s on one H100."]}